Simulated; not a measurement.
{"formula": "Cu2TiSn", "space_group": "P4/mmm", "property": "Bader charges", "method": {"name": "r²SCAN, with Bader's analysis of the density", "program": "our DFT code", "known_error": "In our tests on over 100 crystals, our DFT code's and VASP's mean charges of an element differed by 0.01 e in the median, and by about 0.3 e at most, in perchlorates, where our DFT code's match a calculation with all the electrons."}, "notes": ["A Bader charge is not an oxidation state: in a salt it's usually smaller, and in an alloy it also counts how the atoms share the space.", "Our own script averages the atoms' charges, and gives any maximum of the density on a bond between two like atoms of a non-metal or metalloid to those atoms.", "Electrons between the atoms, as in an electride, count as an atom's unless the density has a maximum there.", "The values leave out spin–orbit coupling."], "caution": "The crystal's structure or ground state is in some doubt; see the notes after the results.", "values": {"mean_charges_e": {"Cu": -0.45, "Ti": 1.28, "Sn": -0.39}, "mean_basin_volumes_Å3": {"Cu": 14.9, "Ti": 10.9, "Sn": 20.7}}, "structure": {"cell": {"a": 3.959, "c": 3.923}, "sites": [["Cu", "2e", 0, 0.5, 0.5], ["Ti", "1a", 0, 0, 0], ["Sn", "1c", 0.5, 0.5, 0]], "relaxed_in": "r²SCAN", "starting_structure": "a calculated one from the Alexandria database"}, "ground_state": {"method": "r²SCAN", "program": "our DFT code", "energy_above_hull_meV_per_atom": 64, "magnetic_order": "antiferromagnetic"}, "notes_on_the_results": {"notes": ["The remaining notes are on the crystal's structure and ground state.", "Only some starts reach its moments, and DFT often gives such a metal moments that the real one lacks, so this one's may not be real."]}, "run_times": {"this_property": ["Our DFT code, r²SCAN single point with Bader charges (8 atoms, 12×12×12 k-mesh, spin-polarised): 41 s on 16 vCPUs (AMD EPYC)."]}}